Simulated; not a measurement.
{"formula": "CaPd8Cu4", "space_group": "I4/mmm", "property": "electric field gradients and quadrupole couplings", "method": {"name": "r²SCAN", "program": "our DFT code", "known_error": "In our tests on 74 crystals, 83 quadrupole couplings of various elements lay typically 10% from the measured ones, and within 25% four times in five, though small ones can be far off."}, "notes": ["The gradients are for atoms at rest. Vzz is the tensor's principal value of largest size. A coupling is the size of eQVzz/h, for the isotope's tabulated quadrupole moment Q (Stone, IAEA, INDC(NDS)-0833, 2021). A site's number counts its element's sites in the structure's order."], "caution": "Some of these results are doubtful; see the notes after them.", "values": {"sites": {"Ca": {"Vzz_1e21_V_per_m2": -0.3, "asymmetry": 0.0, "isotope": "43Ca", "quadrupole_coupling_size_MHz": 0.3, "highest_NQR_line_MHz": 0.064}, "Pd1": {"Vzz_1e21_V_per_m2": 1.28, "asymmetry": 0.51, "isotope": "105Pd", "quadrupole_coupling_size_MHz": 20.5, "highest_NQR_line_MHz": 5.87}, "Pd2": {"Vzz_1e21_V_per_m2": -2.41, "asymmetry": 0.88, "isotope": "105Pd", "quadrupole_coupling_size_MHz": 38.4, "highest_NQR_line_MHz": 10.4}, "Cu": {"Vzz_1e21_V_per_m2": 1.72, "asymmetry": 0.33, "Vzz_axis": "at 44° to its shortest bond (to Cu)", "isotope": "63Cu", "quadrupole_coupling_size_MHz": 9.14, "highest_NQR_line_MHz": 4.65}}}, "structure": {"cell": {"a": 8.874, "c": 4.935}, "sites": [["Ca", "2a", 0, 0, 0], ["Pd", "8i", 0.3497, 0, 0], ["Pd", "8j", 0.2811, 0.5, 0], ["Cu", "8f", 0.25, 0.25, 0.25]], "relaxed_in": "r²SCAN", "starting_structure": "a calculated one from the Alexandria database"}, "ground_state": {"method": "r²SCAN", "program": "our DFT code", "energy_above_hull_meV_per_atom": 6, "magnetic_order": "none"}, "notes_on_the_results": {"notes": ["By Löwdin's projections, Cu's d orbitals hold 9.77 electrons, and dxy + dx²−y² − (dxz + dyz)/2 − dz² is −0.02, with z along the axis of Vzz. These counts move charge from anions to cations, so they compare only between sites with like neighbours, and to about 0.03 electron. A positive imbalance makes Vzz more positive, but uneven p orbitals, which aren't counted, often outweigh it.", "The gradient at Pd1 and Pd2 is what is left of large parts that cancel. In our repeats of gradients over 0.3 × 10²¹ V/m² that passed our other checks, our DFT code's and VASP's sizes differed by over a quarter at 3 of 36 sites of Pd and 12 of 55 of Pt.", "At Ca, Pd1 and Pd2, a coarser mesh of k-points may change the gradient by up to a quarter, or by 0.04 × 10²¹ V/m² where it is small.", "Where the asymmetry is near 1, Vzz's sign and axis say little."]}, "run_times": {"this_property": ["Our DFT code, r²SCAN single point with electric field gradients (13 atoms, 1,029 k-points): 29 s on 16 vCPUs (Intel Xeon).", "Our DFT code, r²SCAN single point with electric field gradients (13 atoms, 500 k-points): 35 s on 4 vCPUs (Intel Xeon).", "Our DFT code, r²SCAN single point (13 atoms, 500 k-points): 56 s on 4 vCPUs (Intel Xeon).", "Together these used 14 vCPU-minutes."]}}